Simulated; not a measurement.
{"formula": "Hf2Co3Ni4", "space_group": "Fmmm", "property": "electric field gradients and quadrupole couplings", "method": {"name": "r²SCAN", "program": "our DFT code", "known_error": "In our tests on 74 crystals, none a known magnet or with a U, 83 quadrupole couplings lay typically 10% from the measured ones, but small ones can be far off, and in four salts with nearly degenerate d orbitals Fe's Mössbauer splittings were mostly 1.6 to 3 times too large."}, "notes": ["The gradients are for atoms at rest. Vzz is the tensor's principal value of largest size. A coupling is the size of eQVzz/h, for the isotope's tabulated quadrupole moment Q (Stone, IAEA, INDC(NDS)-0833, 2021). A site's number counts its element's sites in the structure's order.", "Spin–orbit coupling is left out, which can move the gradients at and beside Hf. In our tests it moved some heavy elements' by next to nothing, and Bi's in Bi₂Se₃ by over half.", "The gradient at Ni is less sure than the known error says. In our repeats of gradients over 0.3 × 10²¹ V/m² that passed our other checks, our DFT code's and VASP's sizes differed by over a quarter at 17 of 48 sites of Ni and 12 of 44 of Ir, against 4% of all others.", "The gradients are those of the magnetic state, whose order, uneven filling of the orbitals or slight distortion can give a site a gradient or an asymmetry that the structure's symmetry forbids. Where it makes a site's atoms differ, the largest is given. An NQR line leaves out the hyperfine field of that order, which would split it.", "The remaining notes are on the crystal's structure and ground state.", "r²SCAN puts the magnetic metals Cr, Fe and Co too low in energy beside many of their compounds, so one that has been made can seem unstable, most of all where that element is among its competing phases.", "r²SCAN can give a metal moments that are too large, or that the real one lacks, and can choose the wrong order."], "caution": "Some of these results are doubtful; see the notes after them.", "structure": {"cell": {"a": 4.565, "b": 8.2, "c": 12.111}, "sites": [["Hf", "8i", 0, 0, 0.3642], ["Co", "4a", 0, 0, 0], ["Co", "8e", 0.25, 0.25, 0], ["Ni", "16m", 0, 0.1638, 0.1731]], "relaxed_in": "r²SCAN", "starting_structure": "a calculated one from the Alexandria database"}, "values": {"sites": {"Hf": {"Vzz_1e21_V_per_m2": 8.4, "asymmetry": 0.47, "isotope": "177Hf", "quadrupole_coupling_size_MHz": 684, "highest_NQR_line_MHz": 143}, "Co1": {"Vzz_1e21_V_per_m2": -0.49, "asymmetry": 0.05, "Vzz_axis": "along c", "isotope": "59Co", "quadrupole_coupling_size_MHz": 5.0, "highest_NQR_line_MHz": 1.07}, "Co2": {"Vzz_1e21_V_per_m2": -1.1, "asymmetry": 0.19, "Vzz_axis": "at 12° to its shortest bond (to Co)", "isotope": "59Co", "quadrupole_coupling_size_MHz": 11.2, "highest_NQR_line_MHz": 2.39}, "Ni": {"Vzz_1e21_V_per_m2": 2.4, "asymmetry": 0.52, "isotope": "61Ni", "quadrupole_coupling_size_MHz": 9.4, "highest_NQR_line_MHz": 4.91}}}, "ground_state": {"method": "r²SCAN", "program": "our DFT code", "energy_above_hull_meV_per_atom": 27, "magnetic_order": "antiferromagnetic", "kind_of_order_is_decided_in_this_method": false}, "notes_on_the_results": {"notes": ["By Löwdin's projections, Co1's d orbitals hold 7.82 electrons, and dxy + dx²−y² − (dxz + dyz)/2 − dz² is −0.01, with z along the axis of Vzz; Co2's d orbitals hold 7.78 electrons, and dxy + dx²−y² − (dxz + dyz)/2 − dz² is −0.04, with z along the axis of Vzz. These counts move charge from anions to cations, so they compare only between sites with like neighbours, and to about 0.03 electron. A positive imbalance makes Vzz more positive, but uneven p orbitals, which aren't counted, often outweigh it.", "At Hf and Ni, a coarser mesh of k-points may change the gradient by up to a quarter, or by 0.04 × 10²¹ V/m² where it is small.", "The remaining notes are on the crystal's structure and ground state.", "The magnetic order is undecided, since the lowest states are too close to rank with confidence."]}, "run_times": {"this_property": ["Our DFT code, r²SCAN single point with electric field gradients, 2 runs (18 atoms, spin-polarised): 42 s (384 k-points) and 2.1 min (864 k-points) on 16 vCPUs.", "Our DFT code, r²SCAN single point (18 atoms, 384 k-points, spin-polarised): 51 s on 16 vCPUs (AMD EPYC).", "Together these used 58 vCPU-minutes."]}}